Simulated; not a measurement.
{"step": "CH3C(CH3)N* → CH3C(CH2)N* + H*", "face": "Mo(321)", "about": "Part of a network of reactions for the thermal atomic layer deposition of Mo on itself. The slab was cut from the crystal at rev-vdW-DF2's lattice (a = 3.149 Å), and is 8.2 Å thick, with its lowest 45% of atoms held. It has narrow (110) terraces, between close-packed steps. In rev-vdW-DF2's tests of this slab with Cl, CO and an adatom, a finer k-mesh than the energies' moved an energy of adsorption by up to 0.02 eV (0.9%), a wider cell (where the site was the same) by 0.010 eV (0.5%), and more held layers by 0.007 eV (0.4%), where the percentages are of those energies' mean size.", "method": "Plane-wave PAW DFT in our DFT code. rev-vdW-DF2 made the structures and vibrations, from starts that learned potentials proposed, and r²SCAN+rVV10, optB88-vdW and RPBE are single points on those structures. optB88-vdW is close kin to rev-vdW-DF2, so their agreement shows little, and RPBE has no dispersion, so it binds large fragments too weakly. A star marks what is adsorbed. Each fragment is alone in its cell on a clean face, where a film that grows is crowded and rough. Energies are electronic, with no zero-point energy unless they say so. The slab is Mo66, with its lowest 30 atoms held, in a cell of 1.11 nm² by 25 Å, with a dipole correction. Its k-mesh is 2×2 shifted for structures and 3×3 for energies, which are extrapolated from a Gaussian smearing of 0.2 eV. Each energy had a search for lower electronic states. rev-vdW-DF2's also tested for a magnet, and the other methods have spin only where it found one. Wavenumbers are with the slab held still, so by the reduced mass the stretch of a bond to one of its atoms is too low, by up to about half where that atom is much the lighter. Reactants and products are each at their lowest found, and apart, from runs that aren't among those timed here. Atoms count as bonded within 1.22 times the sum of their covalent radii plus 0.1 Å, and hollows of different stacking aren't told apart.", "search": "The learned potential PET-MAD began 18 scans and 40 guesses with the bonds half made, and refined the lowest, which it also tried at 24 other places. Another learned potential climbed from 32 copies of the lowest tops. DFT tried 3 of the lowest paths, and a lower one may exist. Moves between sites and conformers are taken to be faster than the step. One calculator jumped between all these structures, which is the likely cause of any warning on its trajectory's energy.", "known_errors": ["Against 15 barriers of small molecules on Ru, Rh, Ir and NiAl, derived from measurements (three are those of functionals that match molecular beams, one of them RPBE), the mean absolute error was 0.41 eV (46% of the mean size) in rev-vdW-DF2, 0.50 (55%) in r²SCAN+rVV10, 0.35 (39%) in optB88-vdW and 0.16 (18%) in RPBE. On average rev-vdW-DF2 put the 7 from the gas 0.56 eV (77%) too low, the 5 splittings on the surface 0.29 eV (31%) too low and the 3 recombinations 0.28 eV (22%) too high. In rev-vdW-DF2, 29 differences between them of over 0.2 eV (0.87 on average) were 58% off, and 86% had the right sign. So rev-vdW-DF2 missed our pass mark (0.2 eV and 25%, with differences under 50% off and 85% right in sign). RPBE met it. Trends between faces are barely tested. No measured case had a halogen, a precursor or a large ligand, or was on Mo or a silicide.", "A random 162 steps were searched again on PET-MAD alone, about three times as hard and from another seed. In rev-vdW-DF2 its top was over 0.1 eV lower (about 14% of a typical barrier) in 24, and that much higher in 11. Only 10 of the lower ones were converged saddles that lead to the products, and those were at most 0.5 eV lower.", "As a test of the program alone, VASP made r²SCAN+rVV10 single points on the same structures for 1099 steps of smaller fragments without spin. Its barriers differed from our DFT code's by a mean 0.004 eV (0.6% of their mean size), and by at most 0.03."], "outcome": "The top is a saddle that was converged on DFT's forces, with a negative curvature along its mode. DFT relaxations from its two sides gave the structures before and after it. Those could stop at 0.05 eV/Å, so either may be a shelf and no true minimum.", "top_above_the_reactants_eV": {"rev-vdW-DF2": 0.14, "r²SCAN+rVV10": 0.06, "optB88-vdW": 0.26, "RPBE": 0.44, "range": "0.38 eV, 169% of their mean size (0.20 eV without RPBE)"}, "reaction_energy_eV": {"rev-vdW-DF2": -0.76, "r²SCAN+rVV10": -0.88, "optB88-vdW": -0.68, "RPBE": -0.5, "range": "0.38 eV, 54% of their mean size (0.20 eV without RPBE)", "signs": "agree"}, "rates": {"about": "By transition-state theory, at kT/h over the highest in free energy of the top and the two sides, with no tunnelling, diffusion or count of equivalent paths. Where two fragments meet, a constant is per site, and is to be multiplied by both coverages. The adsorbate's atoms vibrate harmonically on a rigid slab, with imaginary modes and those under 50 cm⁻¹ raised to that, which understates the entropy of what is loosely bound.", "°C": [200, 300, 400], "forward": {"rev-vdW-DF2_zero_point_change_to_the_top_eV": -0.14, "rev-vdW-DF2_prefactor_over_the_top_at_300_°C_per_s": "1.4e+12", "log10_rate_constant_per_s": {"rev-vdW-DF2": [12.2, 12.2, 12.2], "r²SCAN+rVV10": [13.0, 12.9, 12.8], "optB88-vdW": [10.8, 11.1, 11.3], "RPBE": [8.9, 9.5, 9.9], "range": [4.1, 3.4, 2.9], "range_without_RPBE": [2.2, 1.8, 1.5]}}, "backward": {"rev-vdW-DF2_zero_point_change_to_the_top_eV": 0.0, "rev-vdW-DF2_prefactor_over_the_top_at_300_°C_per_s": "4.6e+12", "log10_rate_constant_per_s": {"rev-vdW-DF2": [3.1, 4.8, 6.0], "r²SCAN+rVV10": [2.5, 4.4, 5.6], "optB88-vdW": [2.5, 4.3, 5.6], "RPBE": [2.5, 4.3, 5.6], "range": [0.6, 0.5, 0.4], "range_without_RPBE": [0.6, 0.5, 0.4]}}}, "in_rev-vdW-DF2": {"apart": {"CH3C(CH3)N*": "C to 1 Mo; N to 3 Mo", "CH3C(CH2)N*": "C to 2 Mo (×2); H to 1 Mo; N to 3 Mo", "H*": "H to 2 Mo"}, "along_the_path": {"before": {"eV_against_the_top_on_the_structures_mesh": -0.12, "parting_C6–H8_Å": 1.16, "bonded": "C to 1 Mo (×2); C to 2 Mo; H to 1 Mo; N to 3 Mo"}, "top": {"eV_against_the_top_on_the_structures_mesh": 0.0, "parting_C6–H8_Å": 1.44, "bonded": "C to 1 Mo (×2); H to 1 Mo (×2); C to 2 Mo; N to 3 Mo"}, "after": {"eV_against_the_top_on_the_structures_mesh": -0.7, "parting_C6–H8_Å": 3.09, "bonded": "C to 1 Mo (×2); H to 1 Mo; C to 2 Mo; H to 3 Mo; N to 3 Mo"}}, "at_the_top": {"bonds_to_the_slab_Å": {"C1–Mo(s)": [2.69], "H4–Mo(s)": [2.16], "C5–Mo(s)": [2.49, 2.61], "C6–Mo(s)": [2.39], "H8–Mo(s)": [1.83], "N10–Mo(s)": [2.09, 2.1, 2.14]}, "own_bonds_Å": {"C1–C5": 1.51, "C5–C6": 1.47, "C5–N10": 1.41}, "bader_charge_e": -1.29, "bader_charges_e": {"C1": -0.05, "C5": 0.2, "C6": -0.14, "N10": -1.25}, "work_function_eV": {"clean": 4.45, "with_it": 3.95}, "d_band_centre_of_the_bonded_atoms_when_clean_eV": -0.19, "largest_move_of_a_slab_atom_Å": 0.13, "wavenumbers_cm-1": "877i 135 175 245 249 271 301 362 423 468 551 572 809 884 956 983 1055 1116 1194 1214 1325 1359 1380 1475 1674 2579 2902 2944 2994 3034", "structure_Å": "C1 0.00 0.00 2.02; H2 0.80 0.46 2.63; H3 -0.70 -0.52 2.69; H4 0.60 -0.74 1.41; C5 -0.68 1.06 1.18; C6 -1.84 1.71 1.81; H7 -2.04 1.36 2.83; H8 -3.18 1.70 1.30; H9 -1.82 2.81 1.74; N10 0.16 1.81 0.33; Mo(s) -0.81 -1.60 0.02; Mo(s) -0.86 1.12 -1.43; Mo(s) -2.81 0.38 0.09; Mo(s) 0.09 3.64 -0.67; Mo(s) 2.02 1.63 -0.63"}}, "run_times": ["a search for a fragment's poses with the learned potential PET-MAD (76 atoms): 363 s on 16 vCPUs (AMD EPYC).", "a search for a step's saddles with the learned potential PET-MAD (76 atoms): 913 s on 16 vCPUs (AMD EPYC).", "rev-vdW-DF2 search for a saddle and its ends in our DFT code, with the learned potential PET-MAD choosing the steps (76 atoms): 1,308 s on 16 vCPUs (Intel Xeon).", "rev-vdW-DF2 relaxation of a slab in our DFT code (66 atoms): 29 s on 16 vCPUs (AMD EPYC).", "rev-vdW-DF2 single point on a slab in our DFT code, with a search for lower electronic states, 3 runs (66 to 76 atoms): 16 to 335 s each on 16 vCPUs (AMD EPYC).", "r²SCAN+rVV10 single point on a slab in our DFT code, with a search for lower electronic states, 2 runs (66 to 76 atoms): 117 to 180 s each on 16 vCPUs (AMD EPYC).", "optB88-vdW single point on a slab in our DFT code, with a search for lower electronic states, 2 runs (66 to 76 atoms): 36 to 214 s each on 16 vCPUs (AMD EPYC, Intel Xeon).", "RPBE single point on a slab in our DFT code, with a search for lower electronic states, 2 runs (66 to 76 atoms): 34 to 55 s each on 16 vCPUs (AMD EPYC).", "searches for saddles and their ends with a learned potential, and not DFT (76 atoms): 21 s on one shared H100.", "rev-vdW-DF2 force constants of an adsorbate by finite differences in our DFT code, 2 runs (76 atoms): 493 to 635 s each on 16 vCPUs (AMD EPYC)."]}